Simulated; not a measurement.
{"formula": "Cs2PtBrCl5", "space_group": "I4mm", "property": "band gap", "method": {"name": "HSE06, without phonons or spin–orbit coupling, but for the values that name the coupling", "program": "dft", "known_error": "We have no test on such crystals, and in our tests on nine compounds of Pd, Pt or Ir without moments, none an oxide, fluoride or chloride, HSE06 missed the measured gap by 0.3 eV on average, either way."}, "notes": ["If this gap lies between the filled and the empty d levels of Pt, excitations within that shell can absorb light far below it.", "The change that spin–orbit coupling makes to the gap is from HSE06 made self-consistent with it.", "Coordinates of k are in the reciprocal axes of the conventional cell."], "values": {"band_gap_eV": 2.9, "gap_type": "indirect", "valence_top_at": "Γ", "conduction_bottom_at": "zone-boundary point k = (0, 0, 1)", "least_direct_gap_eV": 3.0, "least_direct_gap_at": "zone-boundary point k = (0, 0, 1)", "band_gap_with_spin_orbit_eV": 2.82, "gap_type_with_spin_orbit": "indirect, but nearly direct", "least_direct_gap_with_spin_orbit_eV": 2.83}, "structure": {"cell": {"a": 7.295, "c": 10.033}, "sites": [["Cs", "4b", 0, 0.5, 0], ["Pt", "2a", 0, 0, 0.2499], ["Br", "2a", 0, 0, 0.0034], ["Cl", "2a", 0, 0, 0.4844], ["Cl", "8c", 0.2267, 0.2267, 0.25]], "relaxed_in": "r²SCAN+rVV10", "starting_structure": "a calculated one from the Alexandria database"}, "ground_state": {"method": "r²SCAN+rVV10", "program": "dft", "energy_above_hull_meV_per_atom": 3, "band_gap_eV": 1.95, "band_gap_with_spin_orbit_eV": 1.78, "magnetic_order": "none"}, "run_times": {"this_property": ["HSE06 single point with band energies, 2 runs (9 atoms): 7 s (16 k-points, bands at 1 k-point) and 17 s (75 k-points, bands at 4 k-points) on 16 vCPUs.", "HSE06+SOC single point with band energies (9 atoms, 16 k-points, bands at 1 k-point): 60 s on 16 vCPUs (Intel Xeon).", "Together these used 22 vCPU-minutes."]}}